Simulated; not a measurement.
{"formula": "Sr2Pd5Ga5", "space_group": "Pmmm", "property": "orbital make-up of the electronic states", "method": {"name": "r²SCAN, with Löwdin's projections of the states", "program": "our DFT code", "known_error": "In our tests on 61 crystals, our DFT code and VASP agreed within 0.05 eV on a centre and 1 point on a share nine times in ten, but another choice of orbitals often changes a share by 10 to 60% of itself, and typically moves a centre by 0.1 eV, or by 0.3 for an early metal's d and 0.7 for a metal's p."}, "notes": ["Our DFT code projects the states on free atoms' orbitals, made orthogonal by Löwdin's method, and our own script averages over energy, so counts and shares are approximate.", "A shell's centre is the mean energy of the middle 80% of its filled states, over all its element's atoms, and its marks are the means around their 10% and 90% points. Its count includes its share of the bonds, so a formally empty shell has one too.", "Energies are from the Fermi level, and states are counted down to −12 eV, or −17 for Ga 4s and Ga 4p. A shell may have gaps between its marks, so its centre is a mean and needn't be a level. Weight in a distant band can pull a mark far out, and the centre too.", "Densities of states are of both spins, and are converged to about 5%, except beside narrow peaks and in dips. Those at the Fermi level are averaged over about 0.1 eV, so beside a steep edge they take in its tail.", "The rest of the states lies in shells that aren't named, such as most elements' outer s, or in no orbital, as between the atoms. Most metals' empty p shells aren't projected on, so their neighbours' counts and shares take in part of that weight.", "The empty d shell of Sr is projected on for the shares, and not for the counts.", "The d shell of Sr is wide enough to take in part of the neighbours' states, so its weight at the Fermi level can be too high."], "values": {"filled_shells": {"Pd 4d": {"electrons_per_atom": 9.4, "centre_eV": -3.17, "lower_mark_eV": -4.6, "upper_mark_eV": -1.7}, "Ga 4s": {"electrons_per_atom": 1.2, "centre_eV": -6.69, "lower_mark_eV": -9.2, "upper_mark_eV": -1.9}, "Ga 4p": {"electrons_per_atom": 2.3, "centre_eV": -3.15, "lower_mark_eV": -7.3, "upper_mark_eV": -0.3}}, "states_at_the_fermi_level_per_eV_per_atom": 0.43, "mean_states_per_eV_per_atom_in_ranges_from_the_fermi_level": {"−1.5 to 0 eV": 0.41, "−0.3 to 0 eV": 0.52, "0 to 0.3 eV": 0.45, "0 to 1.5 eV": 0.37}, "shares_at_the_fermi_level_percent": {"Ga 4p": 48, "Pd 4d": 25, "Sr 4d": 15, "Ga 4s": 4, "the rest": 8}, "states_at_the_fermi_level_per_eV_per_atom_of_its_element": {"Sr 4d": 0.39, "Pd 4d": 0.26, "Ga 4s": 0.041, "Ga 4p": 0.5}}, "structure": {"cell": {"a": 4.223, "b": 5.448, "c": 9.723}, "sites": [["Sr", "1a", 0, 0, 0], ["Sr", "1g", 0, 0.5, 0.5], ["Pd", "1d", 0.5, 0, 0.5], ["Pd", "2q", 0, 0, 0.3106], ["Pd", "2r", 0, 0.5, 0.1675], ["Ga", "1f", 0.5, 0.5, 0], ["Ga", "4v", 0.5, 0.251, 0.26]], "relaxed_in": "r²SCAN", "starting_structure": "a calculated one from the Alexandria database"}, "ground_state": {"method": "r²SCAN", "program": "our DFT code", "energy_above_hull_meV_per_atom": 84, "magnetic_order": "none"}, "notes_on_the_results": {"notes": ["Within 1.5 eV of the Fermi level the density of states, per eV and atom and averaged over about 0.1 eV, is highest (0.56) at −0.25 eV. It stays above half of that from −1.38 to +1.18 eV. Within 1.5 eV of the Fermi level it is lowest (0.25) at +1.30 eV."]}, "run_times": {"this_property": ["Our DFT code, r²SCAN single point with density of states, 2 runs (12 atoms, 252 k-points, 1,344-point k-mesh for the density of states): 36 to 57 s each on 16 vCPUs.", "Of these, the runs added for the analysis of the shells (methods run: r²SCAN) used 15 vCPU-minutes.", "Of these, the runs added for the analysis of the Fermi level (methods run: r²SCAN) used 9.6 vCPU-minutes.", "A calculation may also rest on runs that weren't added for it."]}}